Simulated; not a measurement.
{"formula": "Sr2GeS8O28", "space_group": "P2_1/c", "property": "dielectric response", "method": {"name": "r²SCAN perturbation theory, at 0 K", "program": "dft", "known_error": "In our tests against measurements, in r²SCAN, electronic permittivities of main-group and closed-shell compounds were typically 4% too high (65 crystals), and static ones under 20 were 4% off (85, mostly measured at room temperature)."}, "notes": ["The indices and the reflectance, at normal incidence, hold well below the gap and above the vibrations, and the polarisability is by Clausius and Mossotti's relation. A single permittivity is a mean over directions, and the single index and the reflectance follow from the mean electronic permittivity. The principal indices are listed lowest first, and the birefringence is their spread.", "Tensors have x along a and y in the plane of a and b, and a Born tensor is that of the atom at its site's listed position, with a row for each direction of the field. An element's sites are numbered in the structure's order.", "The listed frequencies are harmonic, at Γ and transverse, with each degenerate set given once. Stability away from Γ wasn't calculated.", "The remaining notes are on the crystal's structure and ground state.", "The gap in r²SCAN is typically 20 to 30% too narrow, by our tests."], "values": {"static_permittivity": 5.16, "electronic_permittivity": 2.34, "ionic_permittivity": 2.82, "refractive_index": 1.53, "principal_refractive_indices": [1.52, 1.529, 1.541], "birefringence": 0.02, "reflectance_below_the_gap": 0.044, "electronic_polarisability_Å3_per_formula_unit": 41.4, "static_permittivity_tensor": [[4.77, 0, -0.04], [0, 4.76, 0], [-0.04, 0, 5.96]], "electronic_permittivity_tensor": [[2.32, 0, -0.02], [0, 2.34, 0], [-0.02, 0, 2.37]], "born_charges_e": [{"site": "Sr", "mean": 2.83, "tensor": [[2.82, -0.21, 0], [-0.37, 2.82, -0.13], [0.04, 0.22, 2.85]]}, {"site": "Ge", "mean": 3.97, "tensor": [[3.09, 0.59, 0.41], [0.54, 4.49, 0.11], [-0.32, -0.42, 4.32]]}, {"site": "S1", "mean": 3.29, "tensor": [[3.32, 0.3, 0.08], [-0.1, 3.68, 0.2], [0.35, 0.14, 2.86]]}, {"site": "S2", "mean": 3.44, "tensor": [[3.45, -0.26, -0.27], [-0.29, 3.19, -0.19], [-0.39, 0.59, 3.67]]}, {"site": "S3", "mean": 3.51, "tensor": [[3.15, -0.06, -0.39], [0.41, 3.24, -0.52], [0.36, 0.56, 4.13]]}, {"site": "S4", "mean": 3.33, "tensor": [[3.77, 0.36, -0.06], [0.31, 3.33, -0.33], [-0.35, 0.1, 2.9]]}, {"site": "O1", "mean": -1.1, "tensor": [[-0.81, 0.02, -0.08], [-0.15, -1.41, -0.52], [-0.2, -0.39, -1.08]]}, {"site": "O2", "mean": -1.28, "tensor": [[-1.97, -0.34, -0.35], [-0.46, -0.89, -0.17], [-0.13, 0.01, -0.99]]}, {"site": "O3", "mean": -1.4, "tensor": [[-2.37, 0.52, -0.17], [0.45, -0.97, 0.1], [-0.16, 0.05, -0.88]]}, {"site": "O4", "mean": -1.55, "tensor": [[-0.96, -0.31, -0.35], [-0.39, -1.25, -0.5], [-0.68, -0.8, -2.45]]}, {"site": "O5", "mean": -1.46, "tensor": [[-0.91, 0.03, 0.02], [0.11, -2.38, -0.71], [0.06, -0.62, -1.09]]}, {"site": "O6", "mean": -1.56, "tensor": [[-1.28, -0.41, 0.86], [-0.51, -1.37, 0.62], [0.92, 0.63, -2.04]]}, {"site": "O7", "mean": -1.33, "tensor": [[-0.78, -0.22, 0.12], [-0.23, -2.13, 0.39], [0.03, 0.24, -1.07]]}, {"site": "O8", "mean": -1.49, "tensor": [[-1.54, -0.79, 0.33], [-0.84, -1.8, 0.57], [0.38, 0.47, -1.13]]}, {"site": "O9", "mean": -1.31, "tensor": [[-0.85, 0.07, 0.18], [0, -1.01, -0.44], [0.07, -0.53, -2.07]]}, {"site": "O10", "mean": -1.23, "tensor": [[-1.54, -0.46, 0.2], [-0.56, -1.22, 0.17], [0.12, 0, -0.92]]}, {"site": "O11", "mean": -1.15, "tensor": [[-1.2, -0.06, -0.66], [-0.12, -0.84, -0.13], [-0.55, -0.01, -1.4]]}, {"site": "O12", "mean": -1.17, "tensor": [[-1.48, 0.17, 0.65], [0.08, -0.76, -0.08], [0.53, -0.17, -1.27]]}, {"site": "O13", "mean": -1.14, "tensor": [[-0.9, -0.28, -0.16], [-0.14, -1.36, -0.49], [0.03, -0.53, -1.17]]}, {"site": "O14", "mean": -1.2, "tensor": [[-1.46, 0.53, -0.17], [0.33, -1.12, 0.22], [-0.27, 0.15, -1.0]]}], "infrared_active_frequencies_cm-1": [40, 45, 60, 63, 66, 73, 75, 84, 87, 89, 92, 95, 99, 102, 106, 115, 118, 128, 129, 134, 139, 142, 144, 148, 150, 154, 156, 173, 174, 188, 189, 193, 194, 197, 198, 227, 227, 261, 261, 268, 269, 279, 279, 307, 308, 310, 310, 315, 317, 324, 324, 356, 357, 380, 380, 407, 407, 454, 455, 474, 477, 484, 484, 498, 498, 532, 535, 535, 537, 549, 556, 557, 557, 561, 569, 598, 599, 602, 602, 626, 629, 642, 642, 659, 659, 683, 688, 732, 732, 763, 768, 858, 859, 959, 963, 979, 980, 1004, 1005, 1105, 1108, 1199, 1202, 1204, 1206, 1230, 1232, 1312, 1313, 1331, 1336, 1358, 1378, 1383, 1389, 1404, 1434], "permittivity_that_each_adds": [0.0, 0.02, 0.01, 0.01, 0.06, 0.11, 0.02, 0.03, 0.01, 0.15, 0.05, 0.03, 0.0, 0.07, 0.01, 0.01, 0.03, 0.11, 0.03, 0.03, 0.15, 0.11, 0.0, 0.12, 0.04, 0.01, 0.23, 0.01, 0.0, 0.02, 0.0, 0.03, 0.03, 0.01, 0.01, 0.15, 0.02, 0.04, 0.03, 0.0, 0.0, 0.02, 0.06, 0.01, 0.0, 0.0, 0.02, 0.02, 0.01, 0.04, 0.01, 0.04, 0.01, 0.0, 0.01, 0.01, 0.0, 0.01, 0.0, 0.01, 0.0, 0.01, 0.0, 0.0, 0.0, 0.01, 0.0, 0.01, 0.04, 0.05, 0.02, 0.0, 0.04, 0.01, 0.05, 0.0, 0.0, 0.0, 0.0, 0.05, 0.0, 0.0, 0.0, 0.0, 0.01, 0.01, 0.01, 0.05, 0.0, 0.02, 0.0, 0.0, 0.05, 0.02, 0.03, 0.01, 0.0, 0.03, 0.01, 0.0, 0.0, 0.02, 0.01, 0.0, 0.0, 0.02, 0.01, 0.02, 0.0, 0.02, 0.0, 0.03, 0.0, 0.01, 0.01, 0.02, 0.0], "other_optical_frequencies_cm-1": [34, 47, 52, 60, 60, 65, 69, 72, 77, 83, 84, 93, 94, 100, 106, 114, 117, 119, 126, 127, 136, 141, 150, 154, 160, 163, 170, 173, 180, 181, 184, 186, 189, 189, 203, 204, 215, 216, 245, 248, 301, 302, 305, 306, 308, 310, 321, 322, 341, 342, 371, 371, 390, 391, 454, 455, 469, 470, 482, 484, 499, 499, 530, 530, 541, 541, 545, 551, 554, 557, 564, 569, 591, 593, 596, 597, 603, 604, 644, 644, 652, 654, 677, 678, 720, 722, 764, 766, 860, 873, 936, 940, 940, 959, 1073, 1075, 1108, 1108, 1195, 1196, 1198, 1198, 1263, 1266, 1313, 1318, 1327, 1329, 1351, 1352, 1378, 1382, 1405, 1436], "highest_polar_longitudinal_frequency_cm-1": 1439}, "structure": {"cell": {"a": 7.005, "b": 13.101, "c": 13.39, "beta": 114.04}, "sites": [["Sr", "4e", 0.3555, 0.1359, 0.6589], ["Ge", "2a", 0, 0, 0], ["S", "4e", 0.1246, 0.7201, 0.5883], ["S", "4e", 0.1853, 0.5284, 0.895], ["S", "4e", 0.2654, 0.0833, 0.2291], ["S", "4e", 0.2801, 0.1505, 0.9397], ["O", "4e", 0.0354, 0.6972, 0.0147], ["O", "4e", 0.0368, 0.0431, 0.6578], ["O", "4e", 0.0439, 0.1865, 0.8614], ["O", "4e", 0.081, 0.0223, 0.1492], ["O", "4e", 0.1419, 0.6258, 0.5276], ["O", "4e", 0.2188, 0.0826, 0.3336], ["O", "4e", 0.2489, 0.1885, 0.1977], ["O", "4e", 0.2457, 0.0604, 0.0013], ["O", "4e", 0.2661, 0.0063, 0.5062], ["O", "4e", 0.3079, 0.6037, 0.8695], ["O", "4e", 0.311, 0.7364, 0.6838], ["O", "4e", 0.3631, 0.1196, 0.8637], ["O", "4e", 0.3821, 0.2313, 0.0139], ["O", "4e", 0.4583, 0.0323, 0.2492]], "relaxed_in": "r²SCAN", "starting_structure": "a calculated one from the Materials Project"}, "ground_state": {"method": "r²SCAN", "program": "dft", "energy_above_hull_meV_per_atom": 0, "magnetic_order": "none"}, "notes_on_the_results": {"notes": ["Of the 2.82 that the ions add to the mean permittivity, 0.23 comes from the vibration at 156 cm⁻¹ (kinetic energy 48% O and 43% Sr). The lowest vibration that adds 0.1 or more is at 73 cm⁻¹ (52% O, 21% Sr and 18% S), and adds 0.11. The polar vibrations' mean frequency, weighted by what each adds and taken over inverse squares, is 143 cm⁻¹. That leaves out those under 66 cm⁻¹, which together add only 0.04.", "The lowest optical vibration's kinetic energy is 75% O and 23% S, and the highest one's 54% O and 46% S.", "The structure's symmetry forbids piezoelectricity."]}, "run_times": {"this_property": ["r²SCAN DFPT Γ-point phonons, permittivity and Born charges with their ground state (78 atoms, 12 k-points, further k-points of its own for the field's response): 10 min on 16 vCPUs (Intel Xeon)."]}}